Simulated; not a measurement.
{"formula": "Li4MoO5", "space_group": "P-1", "property": "elastic stiffness", "method": {"name": "r²SCAN, from the stresses under strains of about 1% with the atoms relaxed, at 0 K", "program": "dft", "known_error": "In our tests of r²SCAN on semiconductors and insulators without moments, the bulk modulus was typically 6% from the measured one (167 crystals), and the shear modulus 4%, mostly too high (57)."}, "notes": ["The constants are the independent ones, in Voigt's notation, with x along a and y in the plane of a and b.", "The first three moduli are a polycrystal's, as Hill's means of Reuss's and Voigt's bounds, and they give the sound speeds and the Debye temperature. The hydrostatic bulk modulus is a single crystal's, in the limit of zero pressure. The minimum conductivity is Cahill's estimate of what vibrations alone would carry in the same solid fully disordered, at high temperature, and isn't the crystal's.", "An elastically stable crystal can still have unstable vibrations.", "The remaining notes are on the crystal's structure and ground state.", "A real form can lie above another if it is made at high pressure or temperature. DFT can also misrank two forms, as r²SCAN puts rutile above anatase, and hcp Co above bcc.", "In a wide-gap oxide of Ti, V, Nb, Ta, Mo or W, the gap in r²SCAN is typically 0 to 15% below the measured edge of absorption, by our tests."], "caution": "Some of these results are doubtful; see the notes after them.", "values": {"bulk_modulus_GPa": 87.1, "shear_modulus_GPa": 57.1, "young_modulus_GPa": 141, "poisson_ratio": 0.23, "elastically_stable": true, "elastic_constants_GPa": {"C11": 220, "C12": 27.0, "C13": 41.5, "C22": 186, "C23": 38.1, "C33": 197, "C44": 55.3, "C55": 64.9, "C66": 53.5, "C14": -0.3, "C15": 9.4, "C16": -1.6, "C24": -28.4, "C25": 13.9, "C26": 19.6, "C34": 11.1, "C35": -15.9, "C36": 14.8, "C45": 25.8, "C46": 12.2, "C56": -0.2}, "density_g_per_cm3": 3.85, "hydrostatic_bulk_modulus_GPa": 83.5, "bulk_modulus_bounds_GPa": [83.5, 90.8], "shear_modulus_bounds_GPa": [46.3, 67.9], "universal_anisotropy_index": 2.4, "bulk_over_shear_modulus": 1.53, "young_moduli_along_x_y_z_GPa": [206, 128, 161], "linear_compressibilities_along_x_y_z_per_TPa": [3.37, 5.47, 3.14], "longitudinal_sound_speed_km_per_s": 6.51, "transverse_sound_speed_km_per_s": 3.85, "mean_sound_speed_km_per_s": 4.27, "debye_temperature_K": 616, "minimum_lattice_thermal_conductivity_W_per_m_K": 1.9}, "structure": {"cell": {"a": 5.045, "b": 5.111, "c": 7.652, "alpha": 107.93, "beta": 102.26, "gamma": 101.52}, "sites": [["Li", "1a", 0, 0, 0], ["Li", "1f", 0.5, 0, 0.5], ["Li", "2i", 0.0784, 0.1872, 0.703], ["Li", "2i", 0.1878, 0.3844, 0.3886], ["Li", "2i", 0.2809, 0.6046, 0.0986], ["Mo", "2i", 0.3979, 0.7678, 0.7824], ["O", "2i", 0.0755, 0.6069, 0.8447], ["O", "2i", 0.1696, 0.8125, 0.5753], ["O", "2i", 0.2759, 0.0129, 0.2479], ["O", "2i", 0.3688, 0.1782, 0.9595], ["O", "2i", 0.4504, 0.4259, 0.6614]], "relaxed_in": "r²SCAN", "starting_structure": "a measured one from the Crystallography Open Database"}, "ground_state": {"method": "r²SCAN", "program": "dft", "energy_above_hull_meV_per_atom": 11, "magnetic_order": "none"}, "notes_on_the_results": {"notes": ["The crystal is so anisotropic that its polycrystal's shear modulus, and what follows from that, is only a rough guide.", "The remaining notes are on the crystal's structure and ground state.", "The crystal lies 11 meV per atom above another structure of this formula, one from OQMD in space group C2/c."]}, "run_times": {"this_property": ["r²SCAN relaxation in a fixed cell for the elastic constants, 13 runs (20 atoms, 120 k-points): from 13 s (4 steps) to 24 s (7 steps) on 16 vCPUs (AMD EPYC), summing to 4.4 min."]}}